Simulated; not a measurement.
{"formula": "LiTlSnBr6", "space_group": "P-31c", "property": "Bader charges", "method": {"name": "r²SCAN+rVV10, with Bader's analysis of the density", "program": "our DFT code", "known_error": "In our tests on over 100 crystals, our DFT code's and VASP's mean charges of an element differed by 0.01 e in the median, and by about 0.3 e at most, in perchlorates, where our DFT code's match a calculation with all the electrons."}, "notes": ["A Bader charge is not an oxidation state: in a salt it's usually smaller, and in an alloy it also counts how the atoms share the space.", "Our own script averages the atoms' charges, and gives any maximum of the density on a bond between two like atoms of a non-metal or metalloid to those atoms.", "The values leave out spin–orbit coupling.", "The remaining notes are on the crystal's structure and ground state.", "Without spin–orbit coupling, the gap in r²SCAN+rVV10 of a halide of Tl or Pb is typically about 10% too narrow."], "structure": {"cell": {"a": 6.912, "c": 14.061}, "sites": [["Li", "2c", "1/3", "2/3", 0.25], ["Tl", "2b", 0, 0, 0], ["Sn", "2d", "2/3", "1/3", 0.25], ["Br", "12i", 0.0095, 0.3739, 0.6415]], "relaxed_in": "r²SCAN+rVV10", "starting_structure": "a calculated one from the Alexandria database"}, "values": {"mean_charges_e": {"Li": 0.91, "Tl": 0.73, "Sn": 1.8, "Br": -0.57}, "mean_basin_volumes_Å3": {"Li": 3.8, "Tl": 32.5, "Sn": 14.8, "Br": 39.0}}, "ground_state": {"method": "r²SCAN+rVV10", "program": "our DFT code", "energy_above_hull_meV_per_atom": 51, "magnetic_order": "none"}, "notes_on_the_results": {"notes": ["The basins leave out 2% of the cell, where the density is under 0.001 electrons per bohr³."]}, "run_times": {"this_property": ["Our DFT code, r²SCAN+rVV10 single point with Bader charges (18 atoms, 75 k-points): 16 s on 16 vCPUs (Intel Xeon)."]}}